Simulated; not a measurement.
{"formula": "Ca2CuZn2Sb3", "space_group": "P6_3/mmc", "property": "Bader charges", "method": {"name": "r²SCAN+rVV10, with Bader's analysis of the density", "program": "our DFT code", "known_error": "In our tests on over 100 crystals, our DFT code's and VASP's mean charges of an element differed by 0.01 e in the median, and by about 0.3 e at most, in perchlorates, where our DFT code's match a calculation with all the electrons."}, "notes": ["Sites are numbered by element in the order of the structure's list, and are given only where an element's atoms differ by 0.05 e or more.", "A Bader charge is not an oxidation state: in a salt it's usually smaller, and in an alloy it also counts how the atoms share the space.", "Our own script averages the atoms' charges, and gives any maximum of the density on a bond between two like atoms of a non-metal or metalloid to those atoms.", "Electrons between the atoms, as in an electride, count as an atom's unless the density has a maximum there.", "The values leave out spin–orbit coupling."], "caution": "The crystal's structure or ground state is in some doubt; see the notes after the results.", "structure": {"cell": {"a": 4.424, "c": 22.916}, "sites": [["Ca", "4e", 0, 0, 0.1612], ["Cu", "2c", "1/3", "2/3", 0.25], ["Zn", "4f", "1/3", "2/3", 0.5428], ["Sb", "2d", "1/3", "2/3", 0.75], ["Sb", "4f", "1/3", "2/3", 0.078]], "relaxed_in": "r²SCAN+rVV10", "starting_structure": "a calculated one, made by putting other elements into a structure from the Materials Project or the Crystallography Open Database and relaxing it with the learned potential PET-OMat"}, "values": {"mean_charges_e": {"Ca": 1.42, "Cu": -0.27, "Zn": 0.38, "Sb": -1.11}, "charges_of_unlike_sites_e": {"Sb1": -1.18, "Sb2": -1.07}, "mean_basin_volumes_Å3": {"Ca": 14.6, "Cu": 18.7, "Zn": 17.4, "Sb": 37.2}}, "ground_state": {"method": "r²SCAN+rVV10", "program": "our DFT code", "energy_above_hull_meV_per_atom": 0, "magnetic_order": "none"}, "notes_on_the_results": {"notes": ["The remaining notes are on the crystal's structure and ground state.", "The ground state's bands, in r²SCAN+rVV10, touch or overlap only slightly, and that functional can close a real gap."]}, "run_times": {"this_property": ["Our DFT code, r²SCAN+rVV10 single point with Bader charges (16 atoms, 363 k-points): 23 s on 16 vCPUs (Intel Xeon)."]}}